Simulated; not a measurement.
{"formula": "TlSn(SO4)2", "space_group": "R-3", "property": "effective masses", "method": {"name": "r²SCAN without spin–orbit coupling or phonons, as the bare bands' conductivity masses, averaged over each edge's carriers at 300 K", "program": "The DFT code and BoltzTraP2 26.3.1"}, "notes": ["A carrier's mass is the harmonic mean over directions.", "The distance to the next band is the least at one k-point, among the states within 0.1 eV of the edge.", "The moments are held in their order, which a real crystal may have lost at 300 K. Another order, even of nearly the same energy, can halve or double a heavy mass.", "Values are capped at 50 mₑ. A heavier mass is only rough, and the interpolation's noise can make it far too light.", "The remaining notes are on the crystal's structure and ground state.", "r²SCAN can choose the wrong magnetic order, or give one to a crystal that really has none."], "caution": "Some of these results are doubtful; see the notes after them.", "values": {"electron_mass_mₑ": 13, "electron_masses_by_direction_mₑ": {"in the ab plane": 9.3, "along c": "over 50"}, "electron_density_of_states_mass_mₑ": 5.9, "effective_density_of_conduction_states_at_300_K_per_cm3": 3.6e+20, "distance_to_the_next_conduction_band_of_its_spin_eV": 2.82, "hole_mass_mₑ": 32, "hole_masses_by_direction_mₑ": {"in the ab plane": 21, "along c": "over 50"}, "hole_density_of_states_mass_mₑ": 23, "effective_density_of_valence_states_at_300_K_per_cm3": 2.8e+21, "distance_to_the_next_valence_band_of_its_spin_eV": 2.21}, "structure": {"cell": {"a": 5.005, "c": 24.839}, "sites": [["Tl", "3a", 0, 0, 0], ["Sn", "3b", 0, 0, 0.5], ["S", "6c", 0, 0, 0.2413], ["O", "6c", 0, 0, 0.2998], ["O", "18f", 0.0049, 0.2831, 0.2206]], "relaxed_in": "r²SCAN", "starting_structure": "a calculated one from the Alexandria database"}, "ground_state": {"method": "r²SCAN", "program": "dft", "energy_above_hull_meV_per_atom": 62, "magnetic_order": "antiferromagnetic", "kind_of_order_is_decided_in_this_method": false}, "notes_on_the_results": {"notes": ["Electrons: 9.26 mₑ in the ab plane and 99 along c, with a harmonic mean of 13.3. Their density-of-states mass, with all bands and valleys, is 5.91 mₑ. At the edge's own wavevector, the next band of its spin lies 2.97 eV higher. Among the states within 0.1 eV of the edge, that vertical distance falls to about 2.82 eV.", "Holes: 21.2 mₑ in the ab plane and 1500 along c, with a harmonic mean of 31.6. Their density-of-states mass, with all bands and valleys, is 23.2 mₑ. At the edge's own wavevector, the next band of its spin lies 2.42 eV lower. Among the states within 0.1 eV of the edge, that vertical distance falls to about 2.21 eV.", "The gap of these bands, 0.62 eV, is well under HSE06's, 1.37, so their edges may be other states than the real ones, or have other shapes.", "The magnetic cell is twice as large as the crystal's primitive cell. That folds the bands, so the next band can be the same one, brought from another wavevector.", "The remaining notes are on the crystal's structure and ground state.", "The magnetic order is undecided, since the lowest states are too close to rank with confidence.", "The gap depends on the order: in r²SCAN and on the same k-points, another state, with a net moment of 1.0 μB per formula unit, has a gap that is 0.14 eV narrower.", "Where a spin is spread over several atoms, as here, the gap in r²SCAN was typically about half of HSE06's in our tests."], "on_the_method": {"known_error": "We have no test on magnets or on bands as narrow as its electrons' and holes', whose masses depend strongly on the functional, and whose real carriers often hop as small polarons."}}, "run_times": {"this_property": ["r²SCAN single point with band energies, 5 runs (24 atoms, 128 k-points, spin-polarised): from 6 s (bands at 1 k-point) to 1.7 min (bands at 320 k-points) on 16 vCPUs, summing to 4.2 min.", "BoltzTraP2, band interpolation and Boltzmann transport (24 atoms, 4 bands, 64 irreducible k-points): 3 s on 4 vCPUs (Intel Xeon).", "Together these used 67 vCPU-minutes."]}}